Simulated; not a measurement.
{"formula": "TaV2W2", "space_group": "R-3m", "property": "electric field gradients and quadrupole couplings", "method": {"name": "r²SCAN", "program": "dft", "known_error": "In our tests on 74 crystals, 83 quadrupole couplings of various elements lay typically 10% from the measured ones, and within 25% four times in five, though small ones can be far off."}, "notes": ["The gradients are for atoms at rest. Vzz is the tensor's principal value of largest size. A coupling is the size of eQVzz/h, for the isotope's tabulated quadrupole moment Q (Stone, IAEA, INDC(NDS)-0833, 2021).", "Spin–orbit coupling is left out, which can move the gradients at and beside Ta and W. In our tests it moved some heavy elements' by next to nothing, and Bi's in Bi₂Se₃ by over half.", "We haven't compared a gradient at W with measurement, so the known error doesn't cover it."], "caution": "Some of these results are doubtful; see the notes after them.", "structure": {"cell": {"a": 4.398, "c": 13.694}, "sites": [["Ta", "3a", 0, 0, 0], ["V", "6c", 0, 0, 0.204], ["W", "6c", 0, 0, 0.4038]], "relaxed_in": "r²SCAN", "starting_structure": "a calculated one from the Alexandria database"}, "values": {"sites": {"Ta": {"Vzz_1e21_V_per_m2": 3.24, "asymmetry": 0.0, "isotope": "181Ta", "quadrupole_coupling_size_MHz": 248, "highest_NQR_line_MHz": 53.2}, "V": {"Vzz_1e21_V_per_m2": 0.41, "asymmetry": 0.0, "Vzz_axis": "along c (along its bonds to Ta and W)", "isotope": "51V", "quadrupole_coupling_size_MHz": 0.519, "highest_NQR_line_MHz": 0.111}, "W": {"Vzz_1e21_V_per_m2": -5.87, "asymmetry": 0.0}}}, "ground_state": {"method": "r²SCAN", "program": "dft", "energy_above_hull_meV_per_atom": 95, "magnetic_order": "none"}, "notes_on_the_results": {"notes": ["At V, a coarser mesh of k-points changes the gradient by 6%.", "By Löwdin's projections, V's d orbitals hold 3.90 electrons, and dxy + dx²−y² − (dxz + dyz)/2 − dz² is +0.04, with z along the axis of Vzz. These counts move charge from anions to cations, so they compare only between sites with like neighbours, and to about 0.03 electron. A positive imbalance makes Vzz more positive, but uneven p orbitals, which aren't counted, often outweigh it.", "At Ta and W, a coarser mesh of k-points may change the gradient by up to a quarter, or by 0.04 × 10²¹ V/m² where it is small."]}, "run_times": {"this_property": ["r²SCAN single point with electric field gradients (5 atoms, 5,400 k-points): 11 s on 16 vCPUs (AMD EPYC).", "r²SCAN single point with electric field gradients (5 atoms, 2,700 k-points): 29 s on 4 vCPUs (Intel Xeon).", "r²SCAN single point (5 atoms, 11×11×11 k-mesh): 22 s on 4 vCPUs (Intel Xeon).", "Together these used 6.3 vCPU-minutes."]}}